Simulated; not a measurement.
{"formula": "Li4TaNb3O12", "space_group": "R3", "property": "pair of antisites", "of": {"defect": "Nb and Ta on each other's sites", "charge": 0}, "method": {"name": "r²SCAN supercell, relaxed in a fixed cell", "program": "dft", "known_error": "It wasn't checked against measurement; in seven tests a larger cell changed it by up to 0.34 eV, and may change it by more where the two atoms aren't neighbours or leave their sites."}, "notes": ["Two nearby atoms of unlike elements, from among Li, Nb and Ta, were exchanged in a supercell of 80 atoms that repeats every 10.3 Å, and all atoms were relaxed in the fixed cell.", "Only the neutral defect was calculated, though in a crystal with a gap a charged one may cost less.", "An element's sites are numbered in the order in which the structure lists them.", "The values leave out spin–orbit coupling.", "The remaining notes are on the crystal's structure and ground state.", "In a wide-gap oxide of Ti, V, Nb, Ta, Mo or W, the gap in r²SCAN is typically 0 to 15% below the measured edge of absorption, by our tests."], "values": {"energy_to_exchange_two_nearby_atoms_eV": -0.02}, "structure": {"cell": {"a": 5.137, "c": 27.725}, "sites": [["Li", "3a", 0, 0, 0], ["Li", "3a", 0, 0, 0.248], ["Li", "3a", 0, 0, 0.4984], ["Li", "3a", 0, 0, 0.7486], ["Ta", "3a", 0, 0, 0.3573], ["Nb", "3a", 0, 0, 0.1076], ["Nb", "3a", 0, 0, 0.6077], ["Nb", "3a", 0, 0, 0.8577], ["O", "9b", 0.0099, 0.3783, 0.4732], ["O", "9b", 0.0105, 0.6318, 0.723], ["O", "9b", 0.0101, 0.6316, 0.2232], ["O", "9b", 0.0108, 0.3799, 0.9732]], "relaxed_in": "r²SCAN", "starting_structure": "an ordered model of a disordered alloy, made by putting other elements into a structure from the Materials Project or the Crystallography Open Database and relaxing it with the learned potential PET-OMat"}, "ground_state": {"method": "r²SCAN", "program": "dft", "energy_above_hull_meV_per_atom": 1, "magnetic_order": "none"}, "notes_on_the_results": {"notes": ["The cheapest pair is Nb3–Ta (5.48 Å), whose exchange takes −0.02 eV. Since that is below zero, the crystal is lower with some atoms exchanged than in this order.", "The mean distance to the atoms that were nearest to each site goes from 1.89 to 1.90 Å with Ta on Nb3's site (3 O) and from 2.00 to 2.01 Å with Nb on Ta's site (6 O, which end at 1.87 to 2.14 Å).", "The crystal's gap in r²SCAN is 4.00 eV, and the swap leaves no level deep in it, and no free electrons or holes.", "A learned potential (PET-OMat) gave DFT its first guesses, and found no other low minimum by pushing the atoms around this pair, leaving aside any in which it goes back. Also relaxed: another Nb3–Ta (5.48 Å), at the same energy; Nb2–Ta (3.75 Å), at the same energy; Nb1–Ta (3.77 Å), at the same energy. Further pairs were relaxed only with that potential, which puts Li3–Nb3 (3.05 Å), Li4–Nb1 (3.05 Å), Li2–Nb2 (3.05 Å) and 13 more higher, though it can misrank them."]}, "run_times": {"this_property": ["The learned potential PET-OMat, relaxations of a supercell with an antisite pair (80 atoms, 20 defect positions): 1.7 min on 16 vCPUs (AMD EPYC).", "r²SCAN relaxation in a fixed cell, 5 runs (80 atoms, 2×2×2 k-mesh): from 25 s (5 steps) to 34 s (6 steps) on 16 vCPUs (AMD EPYC), summing to 2.4 min.", "r²SCAN single point, 12 runs (80 atoms): from 27 s to 63 s (both of those: 2×2×2 k-mesh, spin-polarised) on 16 vCPUs, summing to 7.5 min.", "r²SCAN single point (20 atoms, 100 k-points): 15 s on 4 vCPUs (AMD EPYC).", "Together these used 3.1 vCPU-hours.", "Its runs, timed or not, include those on the perfect crystal."]}}